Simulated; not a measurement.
{"formula": "Ag3Al4", "space_group": "I4mm", "property": "relaxed structure and formation energy", "method": {"name": "r²SCAN", "program": "dft", "known_error": "On alloys and other crystals with few anions or none in our tests, it missed measured formation enthalpies by 0.05 eV per atom and volumes by 1.5% on average. Its competing phases and elements may have used any of our builds. Put on one zero, their energies agreed within 0.13 meV per atom in nine of ten, but about one magnetic run in fifty ended in another state."}, "notes": ["A learned potential took the relaxation's first steps, and DFT finished it. No distortion of lower symmetry was looked for, except any that an order of spins or orbitals brings, so the crystal may be unstable against one.", "The hull is built from a list of measured and predicted phases of these elements, in the same method. Most of those were relaxed by a learned potential and then loosely by DFT, which in a few left the potential's cell as it was.", "In our tests the cohesive energies of 22 transition metals missed by 0.4 eV per atom on average, and a compound carries its elements' errors in proportion.", "The states at the Fermi level are averaged over about 0.1 eV.", "A label such as Ag1 counts that element's sites, in the structure's order.", "The formation energy is relative to fcc Ag and fcc Al."], "caution": "Some of these results are doubtful; see the notes after them.", "structure": {"cell": {"a": 2.863, "c": 27.962}, "sites": [["Ag", "2a", 0, 0, 0], ["Ag", "2a", 0, 0, 0.1387], ["Ag", "2a", 0, 0, 0.4219], ["Al", "2a", 0, 0, 0.2819], ["Al", "2a", 0, 0, 0.5685], ["Al", "2a", 0, 0, 0.7102], ["Al", "2a", 0, 0, 0.853]], "relaxed_in": "r²SCAN", "before_relaxation": {"source": "a calculated one from the Alexandria database", "space_group": "I4mm", "cell": {"a": 2.88, "c": 28.607}, "sites": [["Ag", "2a", 0, 0, 0], ["Ag", "2a", 0, 0, 0.1375], ["Ag", "2a", 0, 0, 0.4216], ["Al", "2a", 0, 0, 0.2812], ["Al", "2a", 0, 0, 0.5677], ["Al", "2a", 0, 0, 0.7077], ["Al", "2a", 0, 0, 0.8539]]}}, "values": {"formation_energy_eV_per_atom": -0.009, "energy_above_hull_meV_per_atom": 28, "cohesive_energy_eV_per_atom": 3.29, "band_gap_eV": 0.0, "states_at_fermi_level_per_eV_per_atom": 0.3, "unenhanced_sommerfeld_coefficient_mJ_per_K2_per_mol_of_atoms": 0.72, "density_g_per_cm3": 6.25, "volume_Å3_per_atom": 16.38, "magnetic_order": "none", "dimensions_of_bonding": 3, "is_polar": true, "nearest_neighbours_Å": {"Ag–Al": 2.79, "Al–Al": 2.84}, "neighbours": {"Ag1 and Ag3": "4 Al at 2.79 Å and 8 Ag at 2.86 to 2.98 Å [cuboctahedron]", "Ag2": "8 Al (4 at 2.82 and 4 at 2.85 Å) and 4 Ag at 2.86 Å [cuboctahedron]", "Al1": "12 Al (4 at 2.84, 4 at 2.85 and 4 at 2.86 Å) [cuboctahedron]", "Al2": "8 Ag (4 at 2.79 and 4 at 2.82 Å) and 4 Al at 2.86 Å [cuboctahedron]", "Al3": "4 Ag at 2.85 Å and 8 Al (4 at 2.85 and 4 at 2.86 Å) [cuboctahedron]", "Al4": "4 Ag at 2.79 Å and 8 Al (4 at 2.84 and 4 at 2.86 Å) [cuboctahedron]"}, "lowest_mixture_of_other_formulas": [{"formula": "AgAl", "space_group": "Pmmn", "share_of_atoms": 0.857, "formation_energy_eV_per_atom": -0.043, "structure_is_from": "Alexandria"}, {"formula": "Al", "share_of_atoms": 0.143}], "energy_above_that_mixture_meV_per_atom": 28}, "notes_on_the_results": {"notes": ["Another structure of this formula, one from Alexandria in space group R-3m, lies 13 meV per atom below the crystal. That structure has a formation energy of −0.022 eV per atom and 16.4 Å³ per atom, and is listed with 7 atoms in its primitive cell. On its own mesh of k-points, that structure's gap is zero in r²SCAN.", "No lower state came from starting with parallel spins."]}, "run_times": {"relaxation_and_ground_state": ["The learned potential PET-MAD, first guess at the structure, which DFT may not use (7 atoms): 9 s on 4 vCPUs (AMD EPYC).", "r²SCAN single point, 5 runs (7 atoms): from 9 s (288 k-points, light settings) to 19 s (81 k-points, spin-polarised) on 4 vCPUs (Intel Xeon), summing to 65 s.", "r²SCAN relaxation (7 atoms, 324 k-points, 6 steps): 17 s on 4 vCPUs (Intel Xeon).", "r²SCAN relaxation (7 atoms, 784 k-points, 5 steps): 13 s on 16 vCPUs (Intel Xeon).", "r²SCAN single point with band energies (7 atoms, 400 k-points, bands at 198 k-points): 27 s on 4 vCPUs (Intel Xeon).", "Together these used 11 vCPU-minutes."]}}